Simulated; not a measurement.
{"formula": "InGa3O6", "space_group": "Cm", "property": "surface energy and band edges", "of": {"face": "(2 0 -1)", "terminations": ["O, with Ga at 0.79 Å beneath it as cut", "O, with O at 0.26 Å and Ga at 0.47 Å beneath it as cut"]}, "method": {"name": "r²SCAN on a slab", "program": "dft"}, "notes": ["The cut breaks 4.3 Ga–O (1.89 Å) and 4.3 In–O (2.18 Å) bonds per nm², for the two new faces together.", "The slab's two sides differ, so its energy and stress are their means, and any pair of numbers is in the order of the terminations.", "The slab is bare and stoichiometric. A learned potential (PET-OMat) chose its cut.", "The remaining notes are on the crystal's structure and ground state.", "The gap of an oxide of Zn, Cd, In or tetravalent Sn in r²SCAN is often half the real one."], "caution": "Some of these results are doubtful; see the notes after them.", "values": {"mean_surface_energy_J_per_m2": null, "ionisation_energy_eV": null, "electron_affinity_eV": null}, "structure": {"cell": {"a": 11.506, "b": 3.174, "c": 6.763, "beta": 109.02}, "sites": [["In", "2a", 0, 0, 0], ["Ga", "2a", 0.2506, 0, 0.656], ["Ga", "2a", 0.4943, 0, 0.5226], ["Ga", "2a", 0.7876, 0, 0.2452], ["O", "2a", 0.3602, 0, 0.9164], ["O", "2a", 0.3065, 0, 0.4133], ["O", "2a", 0.6669, 0, 0.5822], ["O", "2a", 0.6329, 0, 0.074], ["O", "2a", 0.9572, 0, 0.291], ["O", "2a", 0.9924, 0, 0.6826]], "relaxed_in": "r²SCAN", "starting_structure": "a calculated one from the Alexandria database", "slab": {"atoms": 40, "thickness_A": 20.1, "surface_cell": {"a": 3.17, "b": 7.48, "gamma": 77.8}}}, "ground_state": {"method": "r²SCAN", "program": "dft", "energy_above_hull_meV_per_atom": 96, "magnetic_order": "none"}, "notes_on_the_results": {"notes": ["As cut, the slab has an electric field inside, from a polar cut or from charge that passes between its sides, and it wasn't relaxed. Another termination of this face needn't have one. Such a field tilts a slab's levels, and makes its energy depend on its thickness. So its figures are unreliable, and none is given as a value.", "The remaining notes are on the crystal's structure and ground state.", "The crystal's relaxation moved far from the starting structure."], "on_the_method": {"known_error": "None applies, since it gives no value."}}, "run_times": {"this_property": ["The learned potential PET-OMat, first guess at the structure, which DFT may not use (10 atoms): 10 s on 4 vCPUs (Intel Xeon).", "The learned potential PET-OMat, screening and relaxations of candidate slabs, 6 runs (at most 128 atoms): from 89 s (1 face) to 5.6 min (13 faces) on 16 vCPUs (Intel Xeon), summing to 15 min.", "r²SCAN single point, 24 runs: from 16 s (20 atoms, 72 k-points) to 6.3 min (120 atoms, 40 k-points, cell with vacuum) on 16 vCPUs (AMD EPYC), summing to 40 min.", "r²SCAN single point, 8 runs: from 13 s (10 atoms, 112 k-points) to 3.2 min (10 atoms, 1,800 k-points) on 4 vCPUs, summing to 5.4 min.", "r²SCAN single point with band energies, 2 runs (10 atoms, bands at 1 k-point): 7 s (96 k-points) and 8 s (60 k-points) on 4 vCPUs (AMD EPYC).", "HSE06 single point with band energies (10 atoms, 96 k-points, bands at 3 k-points): 16 s on 16 vCPUs (AMD EPYC).", "Together these used 15 vCPU-hours.", "These runs were for 8 cuts of its faces together."]}}